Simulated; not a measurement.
{"formula": "CaZrCo4P4", "space_group": "P4/mmm", "property": "magnetic ground state among collinear orders", "method": {"name": "r²SCAN", "program": "dft", "known_error": "On metals of V to Ni other than oxides and halides in our tests, it told rightly whether a magnet has a net moment or is an antiferromagnet in 82 of 96, made strong magnets' net moments 14% too large on average, and gave moments to 13 of 22 that have no magnetic order. Its competing phases and elements may have used any of our builds. Put on one zero, their energies agreed within 0.13 meV per atom in nine of ten, but about one magnetic run in fifty ended in another state."}, "notes": ["The moments are spins alone, and a site's is that within a sphere whose radius is about 0.4 of its atom's shortest bond.", "The polarisation is averaged over about 0.1 eV.", "Moments that are too large can reverse the polarisation's sign, as they do in iron.", "r²SCAN puts the magnetic metals Cr, Fe and Co too low in energy beside many of their compounds, so one that has been made can seem unstable, most of all where that element is among its competing phases.", "In our tests r²SCAN made most magnetic metals' net moments too large, a few by over half. A weak moment can be several times too large, and even a large one may not be real."], "caution": "Some of these results are doubtful; see the notes after them.", "structure": {"cell": {"a": 3.779, "c": 9.299}, "sites": [["Ca", "1a", 0, 0, 0], ["Zr", "1d", 0.5, 0.5, 0.5], ["Co", "4i", 0, 0.5, 0.2587], ["P", "2g", 0, 0, 0.3774], ["P", "2h", 0.5, 0.5, 0.1326]], "relaxed_in": "r²SCAN", "starting_structure": "a calculated one, made by putting other elements into a structure from the Materials Project or the Crystallography Open Database and relaxing it with the learned potential PET-OMat"}, "values": {"magnetic_order": "ferromagnetic", "kind_of_order_is_decided_in_this_method": false, "net_moment_μB_per_formula_unit": 2.97, "magnetisation_T": 0.26, "site_moments_μB": {"Zr": 0.04, "Co": 0.77}, "spin_polarisation_at_fermi_level_percent": 5, "list_of_orders": [{"order": "parallel spins", "energy_meV_per_magnetic_atom": 0}, {"order": "spins opposed in none of the Co–Co pairs at 2.67 Å, none at 4.49 Å and all at 4.81 Å", "energy_meV_per_magnetic_atom": 2.1}, {"order": "spins opposed in none of the Co–Co pairs at 2.67 Å, all at 4.49 Å and none at 4.81 Å", "energy_meV_per_magnetic_atom": 2.7}, {"order": "spins opposed in none of the Co–Co pairs at 2.67 Å, all at 4.49 Å and all at 4.81 Å", "energy_meV_per_magnetic_atom": 10.2}, {"order": "spins opposed in all of the Co–Co pairs at 2.67 Å, all at 4.49 Å and all at 4.81 Å (0.2 μB on Co)", "energy_meV_per_magnetic_atom": 135}]}, "ground_state": {"method": "r²SCAN", "program": "dft", "energy_above_hull_meV_per_atom": 26}, "notes_on_the_results": {"notes": ["By their coarse meshes of k-points, the list's energies can be several meV off.", "The magnetic order is undecided, since the lowest states are too close to rank with confidence. One of them has opposed spins and no net moment, and the values are for another.", "This is the lowest state found from 15 collinear starts. The list's distances and energies, per Co, are from rougher runs with fewer k-points, on the structure relaxed from parallel spins. With the two compared states relaxed and with the full k-points, the best other state lies 0.4 meV per Co higher. The best other state turns over less often than the simplest orders do, as with two layers up and two down, or unevenly, as with one spin in four. Against parallel spins, the lowest of the simplest lies at +9.3 meV per Co with the full k-points. The list leaves out further states, from +52 up."]}}